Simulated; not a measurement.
{"formula": "CrSb(SeO3)4", "space_group": "P2_1/c", "property": "effective masses", "method": {"name": "r²SCAN+U without spin–orbit coupling or phonons, as the bare bands' conductivity masses, averaged over each edge's carriers at 300 K", "program": "The DFT code and BoltzTraP2 26.3.1"}, "notes": ["A carrier's mass is the harmonic mean over directions.", "The distance to the next band is the least at one k-point, among the states within 0.1 eV of the edge.", "The moments are held in their order, which a real crystal may have lost at 300 K. Another order, even of nearly the same energy, can halve or double a heavy mass.", "Values are capped at 50 mₑ. A heavier mass is only rough, and the interpolation's noise can make it far too light.", "These masses can depend strongly on the U, and with the same U two codes differed by a quarter in one of our tests. Real carriers in such a crystal may hop as small polarons, which are left out.", "Coordinates of k are in the reciprocal axes of the conventional cell.", "The remaining notes are on the crystal's structure and ground state.", "In our tests on oxides, the gap in r²SCAN with a U missed measured ones by 0.5 eV on average, and was about as often too wide as too narrow.", "r²SCAN+U can choose the wrong magnetic order, or give one to a crystal that really has none."], "caution": "Some of these results are doubtful; see the notes after them.", "values": {"electron_mass_mₑ": 1.2, "electron_masses_by_direction_mₑ": {"at 16° from [10−1]": 0.86, "along b": 0.97, "at 16° from [101]": 2.9}, "electron_density_of_states_mass_mₑ": 1.2, "effective_density_of_conduction_states_at_300_K_per_cm3": 3.3e+19, "conduction_bottom_at": "Γ", "distance_to_the_next_conduction_band_of_its_spin_eV": 0.44, "hole_mass_mₑ": "over 50", "hole_masses_by_direction_mₑ": {"along c": 49, "along b": "over 50", "along a": "over 50"}, "hole_density_of_states_mass_mₑ": 18, "effective_density_of_valence_states_at_300_K_per_cm3": 1.8e+21, "valence_top_at": "zone-boundary point k = (0, 0, 0.5)", "distance_to_the_next_valence_band_of_its_spin_eV": 0.15}, "structure": {"cell": {"a": 7.985, "b": 8.073, "c": 8.048, "beta": 90.57}, "sites": [["Cr", "2a", 0, 0, 0], ["Sb", "2d", 0.5, 0, 0.5], ["Se", "4e", 0.1571, 0.1714, 0.3272], ["Se", "4e", 0.3219, 0.6657, 0.337], ["O", "4e", 0.0222, 0.0351, 0.2414], ["O", "4e", 0.0334, 0.2405, 0.9696], ["O", "4e", 0.2446, 0.5363, 0.4775], ["O", "4e", 0.2582, 0.0266, 0.4622], ["O", "4e", 0.4614, 0.5301, 0.2425], ["O", "4e", 0.4745, 0.7422, 0.9642]], "relaxed_in": "r²SCAN+U (U = 1 eV on Cr)", "starting_structure": "a guess, made by putting other elements into another crystal's structure, and relaxing or resizing it with learned potentials"}, "ground_state": {"method": "r²SCAN+U", "program": "dft", "energy_above_hull_meV_per_atom": 0, "magnetic_order": "antiferromagnetic"}, "notes_on_the_results": {"notes": ["Holes, whose edge lies at the zone-boundary point k = (0, 0, 0.5): 48.9 mₑ along c, 61 along b and 1100 along a, with a harmonic mean of 80. Their density-of-states mass, with all bands and valleys, is 17.6 mₑ. At the edge's own wavevector, the next band of its spin lies 0.22 eV lower. Among the states within 0.1 eV of the edge, that vertical distance falls to about 0.15 eV."], "on_the_method": {"known_error": "We have no test on magnets or on bands as narrow as its holes', whose masses depend strongly on the functional and the U, and whose real carriers often hop as small polarons."}}, "run_times": {"this_property": ["r²SCAN+U single point with band energies, 5 runs (36 atoms, 90 k-points, spin-polarised): from 81 s (bands at 50 k-points) to 4.7 min (bands at 262 k-points) on 16 vCPUs, summing to 15 min.", "BoltzTraP2, band interpolation and Boltzmann transport (36 atoms, 10 bands, 573 irreducible k-points): 5 s on 4 vCPUs (Intel Xeon).", "Together these used 4.1 vCPU-hours."]}}